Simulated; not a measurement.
{"formula": "NaMn(SO4)2", "space_group": "C2/m", "property": "electric field gradients and quadrupole couplings", "method": {"name": "r²SCAN+U (U = 1.7 eV on Mn)", "program": "dft", "known_error": "In our tests on 74 crystals, none a known magnet or with a U, 83 quadrupole couplings lay typically 10% from the measured ones, but small ones can be far off, and in four salts with nearly degenerate d orbitals Fe's Mössbauer splittings were mostly 1.6 to 3 times too large."}, "notes": ["The gradients are for atoms at rest. Vzz is the tensor's principal value of largest size. A coupling is the size of eQVzz/h, for the isotope's tabulated quadrupole moment Q (Stone, IAEA, INDC(NDS)-0833, 2021). A site's number counts its element's sites in the structure's order.", "The gradients are those of the magnetic state, whose order, uneven filling of the orbitals or slight distortion can give a site a gradient or an asymmetry that the structure's symmetry forbids. Where it makes a site's atoms differ, the largest is given. An NQR line leaves out the hyperfine field of that order, which would split it.", "The remaining notes are on the crystal's structure and ground state.", "In our tests on oxides, the gap in r²SCAN with a U missed measured ones by 0.5 eV on average, and was about as often too wide as too narrow.", "r²SCAN+U can choose the wrong magnetic order, or give one to a crystal that really has none."], "caution": "Some of these results are doubtful; see the notes after them.", "values": {"sites": {"Na": {"Vzz_1e21_V_per_m2": -1.09, "asymmetry": 0.39, "Vzz_axis": "at 22° to its shortest bond (to O)", "isotope": "23Na", "quadrupole_coupling_size_MHz": 2.74, "highest_NQR_line_MHz": 1.4}, "Mn": {"Vzz_1e21_V_per_m2": 6.22, "asymmetry": 0.07, "isotope": "55Mn", "quadrupole_coupling_size_MHz": 49.7, "highest_NQR_line_MHz": 14.9}, "S": {"Vzz_1e21_V_per_m2": -3.22, "asymmetry": 0.93, "isotope": "33S", "quadrupole_coupling_size_MHz": 5.4, "highest_NQR_line_MHz": 3.07}, "O1": {"Vzz_1e21_V_per_m2": 14.9, "asymmetry": 0.44, "isotope": "17O", "quadrupole_coupling_size_MHz": 9.23, "highest_NQR_line_MHz": 2.68}, "O2": {"Vzz_1e21_V_per_m2": 12.6, "asymmetry": 0.18, "isotope": "17O", "quadrupole_coupling_size_MHz": 7.8, "highest_NQR_line_MHz": 2.32}, "O3": {"Vzz_1e21_V_per_m2": 14.2, "asymmetry": 0.27, "isotope": "17O", "quadrupole_coupling_size_MHz": 8.81, "highest_NQR_line_MHz": 2.61}}}, "structure": {"cell": {"a": 7.802, "b": 5.271, "c": 7.117, "beta": 93.98}, "sites": [["Na", "2a", 0, 0, 0], ["Mn", "2c", 0, 0, 0.5], ["S", "4i", 0.3638, 0, 0.7257], ["O", "4i", 0.2391, 0, 0.5541], ["O", "4i", 0.2819, 0, 0.9006], ["O", "8j", 0.0273, 0.2702, 0.2897]], "relaxed_in": "r²SCAN+U (U = 1.7 eV on Mn)", "starting_structure": "a calculated one, made by putting other elements into a structure from the Materials Project or the Crystallography Open Database and relaxing it with the learned potential PET-OMat"}, "ground_state": {"method": "r²SCAN+U", "program": "dft", "energy_above_hull_meV_per_atom": 0, "magnetic_order": "antiferromagnetic"}, "notes_on_the_results": {"notes": ["Where the asymmetry is near 1, Vzz's sign and axis say little.", "The remaining notes are on the crystal's structure and ground state.", "The electrons with a U may settle in several states, and this is the lowest that a search found in this cell."]}, "run_times": {"this_property": ["r²SCAN+U single point with electric field gradients (24 atoms, 144 k-points, spin-polarised): 37 s on 16 vCPUs (AMD EPYC)."]}}